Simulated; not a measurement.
{"formula": "Sc5Mg2Ir2Au", "space_group": "P4/mbm", "property": "relaxed structure and formation energy", "method": {"name": "r²SCAN", "program": "dft", "known_error": "On alloys and other crystals with few anions or none in our tests, it missed measured formation enthalpies by 0.05 eV per atom and volumes by 1.5% on average. Its competing phases and elements may have used any of our builds. Put on one zero, their energies agreed within 0.13 meV per atom in nine of ten, but about one magnetic run in fifty ended in another state."}, "notes": ["A learned potential took the relaxation's first steps, and DFT finished it. No distortion of lower symmetry was looked for, except any that an order of spins or orbitals brings, so the crystal may be unstable against one.", "The values with spin–orbit coupling rest on a further run, with no atom moved. All the others leave it out.", "The hull is built from a list of measured and predicted phases of these elements, in the same method. Most of those were relaxed by a learned potential and then loosely by DFT, which in a few left the potential's cell as it was.", "In our tests the cohesive energies of 22 transition metals missed by 0.4 eV per atom on average, and a compound carries its elements' errors in proportion.", "The states at the Fermi level are averaged over about 0.1 eV.", "A label such as Sc1 counts that element's sites, in the structure's order.", "The formation energy is relative to hcp Sc (ferromagnetic in r²SCAN, unlike the real metal; the moments lower that metal by about 40 meV per Sc atom), hcp Mg, fcc Ir and fcc Au.", "Our list of phases has no other structure of this formula, so none was compared."], "values": {"formation_energy_eV_per_atom": -0.633, "energy_above_hull_meV_per_atom": 86, "cohesive_energy_eV_per_atom": 4.76, "band_gap_eV": 0.0, "states_at_fermi_level_per_eV_per_atom": 0.92, "unenhanced_sommerfeld_coefficient_mJ_per_K2_per_mol_of_atoms": 2.17, "density_g_per_cm3": 6.74, "volume_Å3_per_atom": 21.05, "magnetic_order": "none", "formation_energy_with_spin_orbit_eV_per_atom": -0.631, "band_gap_with_spin_orbit_eV": 0.0, "states_at_fermi_level_with_spin_orbit_per_eV_per_atom": 0.89, "dimensions_of_bonding": 3, "is_polar": false, "nearest_neighbours_Å": {"Sc–Ir": 2.61, "Sc–Au": 2.93, "Mg–Ir": 3.02}, "neighbours": {"Sc1": "4 Ir at 2.68 Å, 4 Mg at 3.22 Å and 6 Sc (4 at 3.38 and 2 at 3.49 Å)", "Sc2": "2 Ir at 2.61 Å (84° apart), 2 Au at 2.93 Å, 4 Mg (2 at 3.30 and 2 at 3.50 Å) and 6 Sc at 3.33 to 3.51 Å", "Mg": "3 Ir (1 at 3.02 and 2 at 3.39 Å), 10 Sc (2 at 3.22, 4 at 3.30 and 4 at 3.50 Å) and 2 Mg at 3.49 Å", "Ir": "6 Sc (4 at 2.61 and 2 at 2.68 Å) and 3 Mg (1 at 3.02 and 2 at 3.39 Å)", "Au": "8 Sc at 2.93 Å [cube]"}, "shortest_distances_of_other_pairs_Å": {"Ir–Ir": 3.49, "Au–Au": 3.49}, "lowest_mixture_of_other_formulas": [{"formula": "Sc11Ir4", "space_group": "Fm-3m", "share_of_atoms": 0.45, "formation_energy_eV_per_atom": -0.746, "structure_is_from": "the Materials Project"}, {"formula": "Sc4MgIr3", "space_group": "R-3m", "share_of_atoms": 0.213, "formation_energy_eV_per_atom": -0.906, "structure_is_by_analogy": true}, {"formula": "ScMgAu", "space_group": "Pnma", "share_of_atoms": 0.19, "formation_energy_eV_per_atom": -0.667, "structure_is_from": "OQMD"}, {"formula": "Mg3Au", "space_group": "P6_3cm", "share_of_atoms": 0.147, "formation_energy_eV_per_atom": -0.434, "structure_is_from": "the Materials Project"}], "energy_above_that_mixture_meV_per_atom": 86}, "structure": {"cell": {"a": 10.987, "c": 3.487}, "sites": [["Sc", "2c", 0, 0.5, 0.5], ["Sc", "8j", 0.0726, 0.2014, 0.5], ["Mg", "4g", 0.1741, 0.6741, 0], ["Ir", "4g", 0.3686, 0.8686, 0], ["Au", "2a", 0, 0, 0]], "relaxed_in": "r²SCAN", "before_relaxation": {"source": "a calculated one from the Alexandria database", "space_group": "P4/mbm", "cell": {"a": 10.941, "c": 3.553}, "sites": [["Sc", "2c", 0, 0.5, 0.5], ["Sc", "8j", 0.0738, 0.2012, 0.5], ["Mg", "4g", 0.173, 0.673, 0], ["Ir", "4g", 0.3694, 0.8694, 0], ["Au", "2a", 0, 0, 0]]}}, "notes_on_the_results": {"notes": ["No lower state came from starting with parallel or opposed spins."]}, "run_times": {"relaxation_and_ground_state": ["The learned potential PET-MAD, first guess at the structure, which DFT may not use (20 atoms): 11 s on 4 vCPUs (AMD EPYC).", "r²SCAN single point, 3 runs (20 atoms): from 22 s (80 k-points, light settings) to 44 s (20 k-points, spin-polarised) on 4 vCPUs (Intel Xeon), summing to 1.7 min.", "r²SCAN single point, 18 runs: from 6 s (20 atoms, 80 k-points, spin-polarised, light settings) to 76 s (40 atoms, 54 k-points, spin-polarised, light settings) on 16 vCPUs, summing to 6.9 min.", "r²SCAN relaxation, 2 runs (20 atoms): 29 s (108 k-points, 7 steps) and 78 s (224 k-points, 8 steps) on 16 vCPUs (Intel Xeon).", "r²SCAN single point with band energies (20 atoms, 108 k-points, bands at 84 k-points): 33 s on 16 vCPUs (Intel Xeon).", "r²SCAN single point with density of states (20 atoms, 81 k-points, 648-point k-mesh for the density of states): 28 s on 16 vCPUs (Intel Xeon).", "r²SCAN+SOC single point with density of states (20 atoms, 81 k-points, 648-point k-mesh for the density of states): 2.1 min on 16 vCPUs (Intel Xeon).", "Together these used 3.3 vCPU-hours."]}}